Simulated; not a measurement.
{"formula": "Sc3Ni4Ga2", "space_group": "C2/m", "property": "plasma frequency and Fermi velocity", "method": {"name": "r²SCAN", "program": "The DFT code and BoltzTraP2 26.3.1", "known_error": "In our tests on 28 metals, its plasma frequencies missed the measured ones by 13% in the median and were mostly too high, most of all in the magnets Fe and FeSn, at 1.7 and 2.6 times the measured."}, "notes": ["BoltzTraP2 interpolated the bands from 3128 irreducible k-points. The sums over the Fermi surface are at 300 K, without spin–orbit coupling. The plasma frequency is Drude's, unscreened. All electrons are taken to have one mean free path λ, which isn't calculated. Correlations that make electrons heavier are left out."], "values": {"plasma_frequency_eV": 3.53, "rms_fermi_velocity_1e5_m_per_s": 3.57, "resistivity_times_mean_free_path_1e-16_ohm_m2": 15.5, "lowest_plasma_frequency_eV": 2.57, "highest_plasma_frequency_eV": 4.53, "resistivity_times_mean_free_path_along_best_axis_1e-16_ohm_m2": 10.3, "resistivity_times_mean_free_path_along_worst_axis_1e-16_ohm_m2": 24.7}, "structure": {"cell": {"a": 8.794, "b": 4.041, "c": 7.824, "beta": 95.2}, "sites": [["Sc", "2a", 0, 0, 0], ["Sc", "4i", 0.3706, 0, 0.6112], ["Ni", "4i", 0.0795, 0, 0.6328], ["Ni", "4i", 0.2769, 0, 0.9115], ["Ga", "4i", 0.3236, 0, 0.2188]], "relaxed_in": "r²SCAN", "starting_structure": "a calculated one from the Alexandria database"}, "ground_state": {"method": "r²SCAN", "program": "dft", "energy_above_hull_meV_per_atom": 73, "magnetic_order": "none"}, "notes_on_the_results": {"notes": ["The plasma frequency is 4.53 eV along b, 3.20 at 20° from c and 2.57 at 18° from [101], with a root mean square of 3.53. On their own k-mesh, these sums have 0.58 states per eV and atom at the Fermi level.", "The resistivity times λ is 10.3 × 10⁻¹⁶ Ω m² along b, 17.9 at 14° from c and 24.7 at 14° from the normal to the bc plane, with a harmonic mean of 15.5."]}, "run_times": {"this_property": ["r²SCAN single point with band energies, 9 runs (9 atoms, 360 k-points): from 7 s (bands at 163 k-points) to 21 s (bands at 1,043 k-points) on 16 vCPUs, summing to 2.1 min.", "BoltzTraP2, band interpolation and Boltzmann transport, 4 runs (9 atoms, 8 bands): from 4 s (163 irreducible k-points) to 77 s (3,128 irreducible k-points) on 4 vCPUs (AMD EPYC), summing to 95 s.", "Together these used 40 vCPU-minutes."]}}